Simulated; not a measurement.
{"series": "the passivants of one N vacancy (at N219, a vacancy of N) in a stack of Si₃N₄ on Si(001), by the passivant", "what_changes": "the passivant", "about": "These values are gathered from the members' own records, and the series may have further members that aren't given here. A pair of members is compared in the methods that have both. The methods disagree on it if two put it in opposite orders, each by more than any stated margin, and it's otherwise too close to tell if one is within that margin. Signs are counted likewise. A percentage is null where the mean size is within the margin. Agreement between methods doesn't show that they're right.", "quantities": [{"quantity": "the binding energy against the free atoms or radicals, in eV, with the Fermi level at mid-gap in Si", "methods_and_checks": ["Plane-wave PAW DFT, with waves that fade out about a cutoff of 510 eV and end at 561, the one k-point (¼, ¼, ¼) and 0.01 eV of Gaussian smearing. The meta-GGA r²SCAN and the screened hybrid HSE06 each relaxed all the atoms, at a fixed lattice. The learned potential PET-MAD proposed the forms. Each defect is in its lowest held charge, and a group such as OH is whole unless a note says otherwise. A layer's band edges are calculated apart, in the same functional on a k-mesh, and lined up by the potential at its inner atoms. They are the bulk material's, and lack a thin layer's confinement, though a monolayer's are those of the lone sheet. A crystal's have r²SCAN's shift from spin–orbit coupling, which nothing else has, and a glass's lie in the tails of its bands. Against 10 measured activation energies of H₂'s reaction with dangling bonds and of the H's loss, with zero-point terms, HSE06 was 0.35 eV off on average (16% of their size). That missed our marks, but beat predicting no change between like cases. The others' mean misses were: HISS 0.36 eV (17%), r²SCAN 0.39 eV (18%). At the Si and Ge of a channel, its barriers counted from H₂ in the gas were on average 0.33 eV too low (21%), and its energies to free an H atom 0.48 eV too high (18%). Some of the measured barriers count from H₂ dissolved in the oxide, which could move that first error by 0.1 eV (6%) either way. Those are all in Si, SiGe, SiC or SiO₂, and no other material's, passivant's or step's energy was checked. r²SCAN's anharmonic X–H stretches were on average 2.6% from 12 measured ones, some of them on free surfaces. That failed our check, as it did no better between like cases than predicting no change. Against 10 measured levels of dangling bonds at Si and SiC under SiO₂, HSE06 was 0.58 eV off on average (28% of the gap). That failed our check, as it did no better between like cases than predicting no change. On Si its +1/0 levels were on average 0.31 eV too low (28%), and its 0/−1 levels 0.13 eV too high (12%). On SiC those of a C adatom over a second-layer C, which may not be the measured centre, were 2.01 eV too high (62%). Against 46 measured levels of main-group defects in bulk crystals, placed in the middle of such stacks' channels, HSE06 gave a value for 43, and was 0.13 eV off on average (7% of the gap). That missed our marks, but beat predicting no change between like cases. Against 24 measured levels of transition metals placed likewise, HSE06 was 0.18 eV off on average (13% of the gap). That passed our check. Against 9 measured levels in insulators, which are less surely assigned, HSE06 gave a value for 7, and was 0.54 eV off on average (8% of the insulator's calculated gap), mostly too low. That missed our marks, but beat predicting no change between like cases. Against 36 measured valence offsets at insulators, HSE06 was 0.73 eV off on average (36% of their size), mostly too low. That missed our marks, but beat predicting no change between like cases. HSE06's isotropic hyperfine couplings were a median of 22% from 9 measured ones. That missed our marks, but beat predicting no change between like cases. For Si₃N₄ on Si(001), the HSE06 barrier for holes from Si into amorphous Si₃N₄, as a mean over its interfaces, is 0.43 eV (23%) under the median of 5 laboratories' measurements. For Si₃N₄ on Si(001), the HSE06 barrier for electrons from the valence edge of Si into amorphous Si₃N₄, as a mean over its interfaces, is 0.20 eV (6%) under one laboratory's measurement. At the nitride's K centre (a dangling bond on Si with three N behind it), HSE06 had the neutral's spin on that Si, as measured, at 6 of 6 sites, and the measured negative U at 2 of 6 sites (with no value at 1). The mean of its two levels was 1.22 eV too low (27% of the gap). This is no independent check. "], "members": [{"member": "2 F", "note": "At mid-gap HSE06 has the charge 0 when bare, and +1 with the passivant.", "HSE06": 10.91, "HISS": 11.37, "r²SCAN": 11.24}, {"member": "2 H", "HSE06": 6.1, "HISS": 6.39, "r²SCAN": 6.23}, {"member": "Cl", "note": "In HSE06's charge 0 the passivated vacancy has moved or spread, by the test that the bare one has. Such a charge's energies and levels include that rearrangement. With the passivant: In HSE06 these atoms have left their sites in the clean stack, by up to 1.8 Å: in charge 0, N225; in charge −2, Si109. The energies and levels of such a charge include that rearrangement.", "HSE06": 3.73, "HISS": 3.87, "r²SCAN": 3.84}, {"member": "F", "HSE06": 5.68, "HISS": 5.84, "r²SCAN": 5.91}, {"member": "H", "note": "With the passivant: In HSE06 these atoms have left their sites in the clean stack, by up to 1.5 Å: in charge +1, 0 and −1, H254. The energies and levels of such a charge include that rearrangement.", "HSE06": 3.43, "HISS": 3.5, "r²SCAN": 3.48}, {"member": "H and F", "note": "At mid-gap HSE06 has the charge 0 when bare, and +1 with the passivant.", "HSE06": 8.55, "HISS": 8.92, "r²SCAN": 8.74}, {"member": "O", "HSE06": 8.04, "HISS": 8.36, "r²SCAN": 8.29}, {"member": "OH", "note": "In HSE06's charge +2 the group has come apart, as H255 has left it. In HSE06's charge +1 the group has come apart, as H255 has left it. In HSE06's charge 0 the group has come apart, as H255 has left it. In HSE06's charge −1 the group has come apart, as H255 has left it. In HSE06's charge −2 the group has come apart, as H255 has left it.", "HSE06": 6.69, "HISS": 7.01, "r²SCAN": 6.85}, {"member": "S", "note": "At mid-gap HSE06 has the charge 0 when bare, and +1 with the passivant.", "HSE06": 5.98, "HISS": 6.24, "r²SCAN": 5.97}], "agreement": {"margin": 0.05, "all methods": {"on_each_member's_sign": {"agree": 9, "disagree": 0}, "on_each_pair's_order": {"agree": 36, "disagree": 0}}, "HISS against HSE06": {"on_each_member's_sign": {"agree": 9, "disagree": 0}, "on_each_pair's_order": {"agree": 36, "disagree": 0}, "mean_difference": 0.266, "mean_absolute_difference_as_percent_of_the_mean_size": 4.0, "mean_absolute_difference_in_changes_between_members_as_percent_of_their_mean_size": 5.3}, "r²SCAN against HSE06": {"on_each_member's_sign": {"agree": 9, "disagree": 0}, "on_each_pair's_order": {"agree": 36, "disagree": 0}, "mean_difference": 0.16, "mean_absolute_difference_as_percent_of_the_mean_size": 2.5, "mean_absolute_difference_in_changes_between_members_as_percent_of_their_mean_size": 4.5}}}, {"quantity": "the energy that passivation takes up, in eV, with atoms exchanged with their elements and the Fermi level at mid-gap in Si", "methods_and_checks": ["Plane-wave PAW DFT, with waves that fade out about a cutoff of 510 eV and end at 561, the one k-point (¼, ¼, ¼) and 0.01 eV of Gaussian smearing. The meta-GGA r²SCAN and the screened hybrid HSE06 each relaxed all the atoms, at a fixed lattice. The learned potential PET-MAD proposed the forms. Each defect is in its lowest held charge, and a group such as OH is whole unless a note says otherwise. A layer's band edges are calculated apart, in the same functional on a k-mesh, and lined up by the potential at its inner atoms. They are the bulk material's, and lack a thin layer's confinement, though a monolayer's are those of the lone sheet. A crystal's have r²SCAN's shift from spin–orbit coupling, which nothing else has, and a glass's lie in the tails of its bands. Against 10 measured activation energies of H₂'s reaction with dangling bonds and of the H's loss, with zero-point terms, HSE06 was 0.35 eV off on average (16% of their size). That missed our marks, but beat predicting no change between like cases. The others' mean misses were: HISS 0.36 eV (17%), r²SCAN 0.39 eV (18%). At the Si and Ge of a channel, its barriers counted from H₂ in the gas were on average 0.33 eV too low (21%), and its energies to free an H atom 0.48 eV too high (18%). Some of the measured barriers count from H₂ dissolved in the oxide, which could move that first error by 0.1 eV (6%) either way. Those are all in Si, SiGe, SiC or SiO₂, and no other material's, passivant's or step's energy was checked. r²SCAN's anharmonic X–H stretches were on average 2.6% from 12 measured ones, some of them on free surfaces. That failed our check, as it did no better between like cases than predicting no change. Against 10 measured levels of dangling bonds at Si and SiC under SiO₂, HSE06 was 0.58 eV off on average (28% of the gap). That failed our check, as it did no better between like cases than predicting no change. On Si its +1/0 levels were on average 0.31 eV too low (28%), and its 0/−1 levels 0.13 eV too high (12%). On SiC those of a C adatom over a second-layer C, which may not be the measured centre, were 2.01 eV too high (62%). Against 46 measured levels of main-group defects in bulk crystals, placed in the middle of such stacks' channels, HSE06 gave a value for 43, and was 0.13 eV off on average (7% of the gap). That missed our marks, but beat predicting no change between like cases. Against 24 measured levels of transition metals placed likewise, HSE06 was 0.18 eV off on average (13% of the gap). That passed our check. Against 9 measured levels in insulators, which are less surely assigned, HSE06 gave a value for 7, and was 0.54 eV off on average (8% of the insulator's calculated gap), mostly too low. That missed our marks, but beat predicting no change between like cases. Against 36 measured valence offsets at insulators, HSE06 was 0.73 eV off on average (36% of their size), mostly too low. That missed our marks, but beat predicting no change between like cases. HSE06's isotropic hyperfine couplings were a median of 22% from 9 measured ones. That missed our marks, but beat predicting no change between like cases. For Si₃N₄ on Si(001), the HSE06 barrier for holes from Si into amorphous Si₃N₄, as a mean over its interfaces, is 0.43 eV (23%) under the median of 5 laboratories' measurements. For Si₃N₄ on Si(001), the HSE06 barrier for electrons from the valence edge of Si into amorphous Si₃N₄, as a mean over its interfaces, is 0.20 eV (6%) under one laboratory's measurement. At the nitride's K centre (a dangling bond on Si with three N behind it), HSE06 had the neutral's spin on that Si, as measured, at 6 of 6 sites, and the measured negative U at 2 of 6 sites (with no value at 1). The mean of its two levels was 1.22 eV too low (27% of the gap). This is no independent check. "], "members": [{"member": "2 F", "note": "At mid-gap HSE06 has the charge 0 when bare, and +1 with the passivant.", "HSE06": -9.35, "HISS": -10.08, "r²SCAN": -9.53}, {"member": "2 H", "HSE06": -1.57, "HISS": -1.87, "r²SCAN": -1.56}, {"member": "Cl", "note": "In HSE06's charge 0 the passivated vacancy has moved or spread, by the test that the bare one has. Such a charge's energies and levels include that rearrangement. With the passivant: In HSE06 these atoms have left their sites in the clean stack, by up to 1.8 Å: in charge 0, N225; in charge −2, Si109. The energies and levels of such a charge include that rearrangement.", "HSE06": -2.43, "HISS": -2.67, "r²SCAN": -2.54}, {"member": "F", "HSE06": -4.91, "HISS": -5.19, "r²SCAN": -5.06}, {"member": "H", "note": "With the passivant: In HSE06 these atoms have left their sites in the clean stack, by up to 1.5 Å: in charge +1, 0 and −1, H254. The energies and levels of such a charge include that rearrangement.", "HSE06": -1.17, "HISS": -1.24, "r²SCAN": -1.15}, {"member": "H and F", "note": "At mid-gap HSE06 has the charge 0 when bare, and +1 with the passivant.", "HSE06": -5.51, "HISS": -6.01, "r²SCAN": -5.55}, {"member": "O", "HSE06": -5.33, "HISS": -5.83, "r²SCAN": -5.47}, {"member": "OH", "note": "In HSE06's charge +2 the group has come apart, as H255 has left it. In HSE06's charge +1 the group has come apart, as H255 has left it. In HSE06's charge 0 the group has come apart, as H255 has left it. In HSE06's charge −1 the group has come apart, as H255 has left it. In HSE06's charge −2 the group has come apart, as H255 has left it.", "HSE06": -6.3, "HISS": -6.79, "r²SCAN": -6.4}, {"member": "S", "note": "At mid-gap HSE06 has the charge 0 when bare, and +1 with the passivant.", "HSE06": -3.14, "HISS": -3.55, "r²SCAN": -3.02}], "agreement": {"margin": 0.05, "all methods": {"on_each_member's_sign": {"agree": 9, "disagree": 0}, "on_each_pair's_order": {"agree": 36, "disagree": 0}}, "HISS against HSE06": {"on_each_member's_sign": {"agree": 9, "disagree": 0}, "on_each_pair's_order": {"agree": 36, "disagree": 0}, "mean_difference": -0.391, "mean_absolute_difference_as_percent_of_the_mean_size": 8.9, "mean_absolute_difference_in_changes_between_members_as_percent_of_their_mean_size": 7.3}, "r²SCAN against HSE06": {"on_each_member's_sign": {"agree": 9, "disagree": 0}, "on_each_pair's_order": {"agree": 36, "disagree": 0}, "mean_difference": -0.0633, "mean_absolute_difference_as_percent_of_the_mean_size": 2.2, "mean_absolute_difference_in_changes_between_members_as_percent_of_their_mean_size": 3.8}}}, {"quantity": "the level +1/0 with the passivant, in eV over the valence edge of Si", "methods_and_checks": ["Plane-wave PAW DFT, with waves that fade out about a cutoff of 510 eV and end at 561, the one k-point (¼, ¼, ¼) and 0.01 eV of Gaussian smearing. The meta-GGA r²SCAN and the screened hybrid HSE06 each relaxed all the atoms, at a fixed lattice. The learned potential PET-MAD proposed the forms. Each defect is in its lowest held charge, and a group such as OH is whole unless a note says otherwise. A layer's band edges are calculated apart, in the same functional on a k-mesh, and lined up by the potential at its inner atoms. They are the bulk material's, and lack a thin layer's confinement, though a monolayer's are those of the lone sheet. A crystal's have r²SCAN's shift from spin–orbit coupling, which nothing else has, and a glass's lie in the tails of its bands. Against 10 measured activation energies of H₂'s reaction with dangling bonds and of the H's loss, with zero-point terms, HSE06 was 0.35 eV off on average (16% of their size). That missed our marks, but beat predicting no change between like cases. The others' mean misses were: HISS 0.36 eV (17%), r²SCAN 0.39 eV (18%). At the Si and Ge of a channel, its barriers counted from H₂ in the gas were on average 0.33 eV too low (21%), and its energies to free an H atom 0.48 eV too high (18%). Some of the measured barriers count from H₂ dissolved in the oxide, which could move that first error by 0.1 eV (6%) either way. Those are all in Si, SiGe, SiC or SiO₂, and no other material's, passivant's or step's energy was checked. r²SCAN's anharmonic X–H stretches were on average 2.6% from 12 measured ones, some of them on free surfaces. That failed our check, as it did no better between like cases than predicting no change. Against 10 measured levels of dangling bonds at Si and SiC under SiO₂, HSE06 was 0.58 eV off on average (28% of the gap). That failed our check, as it did no better between like cases than predicting no change. On Si its +1/0 levels were on average 0.31 eV too low (28%), and its 0/−1 levels 0.13 eV too high (12%). On SiC those of a C adatom over a second-layer C, which may not be the measured centre, were 2.01 eV too high (62%). Against 46 measured levels of main-group defects in bulk crystals, placed in the middle of such stacks' channels, HSE06 gave a value for 43, and was 0.13 eV off on average (7% of the gap). That missed our marks, but beat predicting no change between like cases. Against 24 measured levels of transition metals placed likewise, HSE06 was 0.18 eV off on average (13% of the gap). That passed our check. Against 9 measured levels in insulators, which are less surely assigned, HSE06 gave a value for 7, and was 0.54 eV off on average (8% of the insulator's calculated gap), mostly too low. That missed our marks, but beat predicting no change between like cases. Against 36 measured valence offsets at insulators, HSE06 was 0.73 eV off on average (36% of their size), mostly too low. That missed our marks, but beat predicting no change between like cases. HSE06's isotropic hyperfine couplings were a median of 22% from 9 measured ones. That missed our marks, but beat predicting no change between like cases. For Si₃N₄ on Si(001), the HSE06 barrier for holes from Si into amorphous Si₃N₄, as a mean over its interfaces, is 0.43 eV (23%) under the median of 5 laboratories' measurements. For Si₃N₄ on Si(001), the HSE06 barrier for electrons from the valence edge of Si into amorphous Si₃N₄, as a mean over its interfaces, is 0.20 eV (6%) under one laboratory's measurement. At the nitride's K centre (a dangling bond on Si with three N behind it), HSE06 had the neutral's spin on that Si, as measured, at 6 of 6 sites, and the measured negative U at 2 of 6 sites (with no value at 1). The mean of its two levels was 1.22 eV too low (27% of the gap). This is no independent check. "], "members": [{"member": "2 F", "HSE06": 0.74, "HISS": 0.91, "TASK": 0.36, "r²SCAN": 0.4}, {"member": "2 H", "HSE06": 0.49, "HISS": 0.65, "TASK": 0.24, "r²SCAN": 0.22}, {"member": "Cl", "note": "In HSE06 these two charges are never the lowest together. In HSE06's charge 0 the passivated vacancy has moved or spread, by the test that the bare one has. Such a charge's energies and levels include that rearrangement. With the passivant: In HSE06 these atoms have left their sites in the clean stack, by up to 1.8 Å: in charge 0, N225; in charge −2, Si109. The energies and levels of such a charge include that rearrangement.", "HSE06": -0.02, "HISS": 0.18, "TASK": -0.33, "r²SCAN": -0.21}, {"member": "F", "HSE06": 0.09, "HISS": 0.37, "TASK": -0.22, "r²SCAN": -0.13}, {"member": "H", "note": "In HSE06 these two charges are never the lowest together. With the passivant: In HSE06 these atoms have left their sites in the clean stack, by up to 1.5 Å: in charge +1, 0 and −1, H254. The energies and levels of such a charge include that rearrangement.", "HSE06": -0.14, "HISS": 0.11, "TASK": -0.52, "r²SCAN": -0.32}, {"member": "H and F", "HSE06": 0.66, "HISS": 0.83, "TASK": 0.37, "r²SCAN": 0.36}, {"member": "O", "HSE06": 0.56, "HISS": 0.72, "TASK": 0.33, "r²SCAN": 0.28}, {"member": "OH", "note": "In HSE06 these two charges are never the lowest together. In HSE06's charge +2 the group has come apart, as H255 has left it. In HSE06's charge +1 the group has come apart, as H255 has left it. In HSE06's charge 0 the group has come apart, as H255 has left it. In HSE06's charge −1 the group has come apart, as H255 has left it. In HSE06's charge −2 the group has come apart, as H255 has left it.", "HSE06": -0.62, "HISS": -0.42, "TASK": -1.35, "r²SCAN": -0.92}, {"member": "S", "HSE06": 1.26, "HISS": 1.54, "TASK": 0.99, "r²SCAN": 0.9}], "agreement": {"margin": 0.05, "HISS against HSE06": {"on_each_member's_sign": {"agree": 7, "disagree": 1, "too_close_to_tell": 1}, "on_each_pair's_order": {"agree": 36, "disagree": 0}, "mean_difference": 0.208, "mean_absolute_difference_as_percent_of_the_mean_size": 40.8, "mean_absolute_difference_in_changes_between_members_as_percent_of_their_mean_size": 8.6}, "TASK against HSE06": {"on_each_member's_sign": {"agree": 7, "disagree": 1, "too_close_to_tell": 1}, "on_each_pair's_order": {"agree": 33, "disagree": 0, "too_close_to_tell": 3}, "mean_difference": -0.35, "mean_absolute_difference_as_percent_of_the_mean_size": 68.8, "mean_absolute_difference_in_changes_between_members_as_percent_of_their_mean_size": 21.9}, "r²SCAN against HSE06": {"on_each_member's_sign": {"agree": 7, "disagree": 1, "too_close_to_tell": 1}, "on_each_pair's_order": {"agree": 35, "disagree": 0, "too_close_to_tell": 1}, "mean_difference": -0.271, "mean_absolute_difference_as_percent_of_the_mean_size": 53.3, "mean_absolute_difference_in_changes_between_members_as_percent_of_their_mean_size": 11.3}}}, {"quantity": "the level 0/−1 with the passivant, in eV over the valence edge of Si", "methods_and_checks": ["Plane-wave PAW DFT, with waves that fade out about a cutoff of 510 eV and end at 561, the one k-point (¼, ¼, ¼) and 0.01 eV of Gaussian smearing. The meta-GGA r²SCAN and the screened hybrid HSE06 each relaxed all the atoms, at a fixed lattice. The learned potential PET-MAD proposed the forms. Each defect is in its lowest held charge, and a group such as OH is whole unless a note says otherwise. A layer's band edges are calculated apart, in the same functional on a k-mesh, and lined up by the potential at its inner atoms. They are the bulk material's, and lack a thin layer's confinement, though a monolayer's are those of the lone sheet. A crystal's have r²SCAN's shift from spin–orbit coupling, which nothing else has, and a glass's lie in the tails of its bands. Against 10 measured activation energies of H₂'s reaction with dangling bonds and of the H's loss, with zero-point terms, HSE06 was 0.35 eV off on average (16% of their size). That missed our marks, but beat predicting no change between like cases. The others' mean misses were: HISS 0.36 eV (17%), r²SCAN 0.39 eV (18%). At the Si and Ge of a channel, its barriers counted from H₂ in the gas were on average 0.33 eV too low (21%), and its energies to free an H atom 0.48 eV too high (18%). Some of the measured barriers count from H₂ dissolved in the oxide, which could move that first error by 0.1 eV (6%) either way. Those are all in Si, SiGe, SiC or SiO₂, and no other material's, passivant's or step's energy was checked. r²SCAN's anharmonic X–H stretches were on average 2.6% from 12 measured ones, some of them on free surfaces. That failed our check, as it did no better between like cases than predicting no change. Against 10 measured levels of dangling bonds at Si and SiC under SiO₂, HSE06 was 0.58 eV off on average (28% of the gap). That failed our check, as it did no better between like cases than predicting no change. On Si its +1/0 levels were on average 0.31 eV too low (28%), and its 0/−1 levels 0.13 eV too high (12%). On SiC those of a C adatom over a second-layer C, which may not be the measured centre, were 2.01 eV too high (62%). Against 46 measured levels of main-group defects in bulk crystals, placed in the middle of such stacks' channels, HSE06 gave a value for 43, and was 0.13 eV off on average (7% of the gap). That missed our marks, but beat predicting no change between like cases. Against 24 measured levels of transition metals placed likewise, HSE06 was 0.18 eV off on average (13% of the gap). That passed our check. Against 9 measured levels in insulators, which are less surely assigned, HSE06 gave a value for 7, and was 0.54 eV off on average (8% of the insulator's calculated gap), mostly too low. That missed our marks, but beat predicting no change between like cases. Against 36 measured valence offsets at insulators, HSE06 was 0.73 eV off on average (36% of their size), mostly too low. That missed our marks, but beat predicting no change between like cases. HSE06's isotropic hyperfine couplings were a median of 22% from 9 measured ones. That missed our marks, but beat predicting no change between like cases. For Si₃N₄ on Si(001), the HSE06 barrier for holes from Si into amorphous Si₃N₄, as a mean over its interfaces, is 0.43 eV (23%) under the median of 5 laboratories' measurements. For Si₃N₄ on Si(001), the HSE06 barrier for electrons from the valence edge of Si into amorphous Si₃N₄, as a mean over its interfaces, is 0.20 eV (6%) under one laboratory's measurement. At the nitride's K centre (a dangling bond on Si with three N behind it), HSE06 had the neutral's spin on that Si, as measured, at 6 of 6 sites, and the measured negative U at 2 of 6 sites (with no value at 1). The mean of its two levels was 1.22 eV too low (27% of the gap). This is no independent check. "], "members": [{"member": "2 F", "HSE06": 1.28, "HISS": 1.66, "TASK": 1.19, "r²SCAN": 1.03}, {"member": "2 H", "HSE06": 1.22, "HISS": 1.57, "TASK": 1.1, "r²SCAN": 0.97}, {"member": "Cl", "note": "In HSE06 these two charges are never the lowest together. In HSE06's charge 0 the passivated vacancy has moved or spread, by the test that the bare one has. Such a charge's energies and levels include that rearrangement. With the passivant: In HSE06 these atoms have left their sites in the clean stack, by up to 1.8 Å: in charge 0, N225; in charge −2, Si109. The energies and levels of such a charge include that rearrangement.", "HSE06": 2.1, "HISS": 2.46, "TASK": 1.96, "r²SCAN": 1.72}, {"member": "H", "note": "With the passivant: In HSE06 these atoms have left their sites in the clean stack, by up to 1.5 Å: in charge +1, 0 and −1, H254. The energies and levels of such a charge include that rearrangement.", "HSE06": 1.46, "HISS": 1.74, "TASK": 1.36, "r²SCAN": 1.11}, {"member": "H and F", "HSE06": 1.27, "HISS": 1.65, "TASK": 1.18, "r²SCAN": 1.02}, {"member": "O", "HSE06": 1.2, "HISS": 1.58, "TASK": 1.05, "r²SCAN": 0.94}, {"member": "OH", "note": "In HSE06 these two charges are never the lowest together. In HSE06's charge +2 the group has come apart, as H255 has left it. In HSE06's charge +1 the group has come apart, as H255 has left it. In HSE06's charge 0 the group has come apart, as H255 has left it. In HSE06's charge −1 the group has come apart, as H255 has left it. In HSE06's charge −2 the group has come apart, as H255 has left it.", "HSE06": 2.56, "HISS": 2.85, "TASK": 2.6, "r²SCAN": 2.21}, {"member": "S", "HSE06": 1.33, "HISS": 1.69, "TASK": 1.12, "r²SCAN": 1.09}], "agreement": {"margin": 0.05, "HISS against HSE06": {"on_each_member's_sign": {"agree": 8, "disagree": 0}, "on_each_pair's_order": {"agree": 22, "disagree": 0, "too_close_to_tell": 6}, "mean_difference": 0.347, "mean_absolute_difference_as_percent_of_the_mean_size": 22.4, "mean_absolute_difference_in_changes_between_members_as_percent_of_their_mean_size": 8.5}, "TASK against HSE06": {"on_each_member's_sign": {"agree": 8, "disagree": 0}, "on_each_pair's_order": {"agree": 22, "disagree": 1, "too_close_to_tell": 5}, "mean_difference": -0.107, "mean_absolute_difference_as_percent_of_the_mean_size": 7.6, "mean_absolute_difference_in_changes_between_members_as_percent_of_their_mean_size": 15.3}, "r²SCAN against HSE06": {"on_each_member's_sign": {"agree": 8, "disagree": 0}, "on_each_pair's_order": {"agree": 23, "disagree": 0, "too_close_to_tell": 5}, "mean_difference": -0.291, "mean_absolute_difference_as_percent_of_the_mean_size": 18.8, "mean_absolute_difference_in_changes_between_members_as_percent_of_their_mean_size": 12.3}}}, {"quantity": "the level +2/+1 with the passivant, in eV over the valence edge of Si", "methods_and_checks": ["Plane-wave PAW DFT, with waves that fade out about a cutoff of 510 eV and end at 561, the one k-point (¼, ¼, ¼) and 0.01 eV of Gaussian smearing. The meta-GGA r²SCAN and the screened hybrid HSE06 each relaxed all the atoms, at a fixed lattice. The learned potential PET-MAD proposed the forms. Each defect is in its lowest held charge, and a group such as OH is whole unless a note says otherwise. A layer's band edges are calculated apart, in the same functional on a k-mesh, and lined up by the potential at its inner atoms. They are the bulk material's, and lack a thin layer's confinement, though a monolayer's are those of the lone sheet. A crystal's have r²SCAN's shift from spin–orbit coupling, which nothing else has, and a glass's lie in the tails of its bands. Against 10 measured activation energies of H₂'s reaction with dangling bonds and of the H's loss, with zero-point terms, HSE06 was 0.35 eV off on average (16% of their size). That missed our marks, but beat predicting no change between like cases. The others' mean misses were: HISS 0.36 eV (17%), r²SCAN 0.39 eV (18%). At the Si and Ge of a channel, its barriers counted from H₂ in the gas were on average 0.33 eV too low (21%), and its energies to free an H atom 0.48 eV too high (18%). Some of the measured barriers count from H₂ dissolved in the oxide, which could move that first error by 0.1 eV (6%) either way. Those are all in Si, SiGe, SiC or SiO₂, and no other material's, passivant's or step's energy was checked. r²SCAN's anharmonic X–H stretches were on average 2.6% from 12 measured ones, some of them on free surfaces. That failed our check, as it did no better between like cases than predicting no change. Against 10 measured levels of dangling bonds at Si and SiC under SiO₂, HSE06 was 0.58 eV off on average (28% of the gap). That failed our check, as it did no better between like cases than predicting no change. On Si its +1/0 levels were on average 0.31 eV too low (28%), and its 0/−1 levels 0.13 eV too high (12%). On SiC those of a C adatom over a second-layer C, which may not be the measured centre, were 2.01 eV too high (62%). Against 46 measured levels of main-group defects in bulk crystals, placed in the middle of such stacks' channels, HSE06 gave a value for 43, and was 0.13 eV off on average (7% of the gap). That missed our marks, but beat predicting no change between like cases. Against 24 measured levels of transition metals placed likewise, HSE06 was 0.18 eV off on average (13% of the gap). That passed our check. Against 9 measured levels in insulators, which are less surely assigned, HSE06 gave a value for 7, and was 0.54 eV off on average (8% of the insulator's calculated gap), mostly too low. That missed our marks, but beat predicting no change between like cases. Against 36 measured valence offsets at insulators, HSE06 was 0.73 eV off on average (36% of their size), mostly too low. That missed our marks, but beat predicting no change between like cases. HSE06's isotropic hyperfine couplings were a median of 22% from 9 measured ones. That missed our marks, but beat predicting no change between like cases. For Si₃N₄ on Si(001), the HSE06 barrier for holes from Si into amorphous Si₃N₄, as a mean over its interfaces, is 0.43 eV (23%) under the median of 5 laboratories' measurements. For Si₃N₄ on Si(001), the HSE06 barrier for electrons from the valence edge of Si into amorphous Si₃N₄, as a mean over its interfaces, is 0.20 eV (6%) under one laboratory's measurement. At the nitride's K centre (a dangling bond on Si with three N behind it), HSE06 had the neutral's spin on that Si, as measured, at 6 of 6 sites, and the measured negative U at 2 of 6 sites (with no value at 1). The mean of its two levels was 1.22 eV too low (27% of the gap). This is no independent check. "], "members": [{"member": "Cl", "note": "In HSE06 these two charges are never the lowest together. In HSE06's charge 0 the passivated vacancy has moved or spread, by the test that the bare one has. Such a charge's energies and levels include that rearrangement. With the passivant: In HSE06 these atoms have left their sites in the clean stack, by up to 1.8 Å: in charge 0, N225; in charge −2, Si109. The energies and levels of such a charge include that rearrangement.", "HSE06": 0.24, "HISS": 0.45, "TASK": -0.03, "r²SCAN": -0.06}, {"member": "F", "HSE06": 0.04, "HISS": 0.2, "TASK": -0.22, "r²SCAN": -0.24}, {"member": "H", "note": "In HSE06 these two charges are never the lowest together. With the passivant: In HSE06 these atoms have left their sites in the clean stack, by up to 1.5 Å: in charge +1, 0 and −1, H254. The energies and levels of such a charge include that rearrangement.", "HSE06": -0.11, "HISS": 0.04, "TASK": -0.43, "r²SCAN": -0.3}, {"member": "OH", "note": "In HSE06 these two charges are never the lowest together. In HSE06's charge +2 the group has come apart, as H255 has left it. In HSE06's charge +1 the group has come apart, as H255 has left it. In HSE06's charge 0 the group has come apart, as H255 has left it. In HSE06's charge −1 the group has come apart, as H255 has left it. In HSE06's charge −2 the group has come apart, as H255 has left it.", "HSE06": 0.3, "HISS": 0.44, "TASK": 0.07, "r²SCAN": 0.04}], "agreement": {"margin": 0.05, "HISS against HSE06": {"on_each_member's_sign": {"agree": 2, "disagree": 0, "too_close_to_tell": 2}, "on_each_pair's_order": {"agree": 5, "disagree": 0, "too_close_to_tell": 1}, "mean_difference": 0.165, "mean_absolute_difference_as_percent_of_the_mean_size": 95.7, "mean_absolute_difference_in_changes_between_members_as_percent_of_their_mean_size": 15.4}, "TASK against HSE06": {"on_each_member's_sign": {"agree": 2, "disagree": 0, "too_close_to_tell": 2}, "on_each_pair's_order": {"agree": 6, "disagree": 0}, "mean_difference": -0.27, "mean_absolute_difference_as_percent_of_the_mean_size": 156.5, "mean_absolute_difference_in_changes_between_members_as_percent_of_their_mean_size": 19.6}, "r²SCAN against HSE06": {"on_each_member's_sign": {"agree": 1, "disagree": 1, "too_close_to_tell": 2}, "on_each_pair's_order": {"agree": 6, "disagree": 0}, "mean_difference": -0.258, "mean_absolute_difference_as_percent_of_the_mean_size": 149.3, "mean_absolute_difference_in_changes_between_members_as_percent_of_their_mean_size": 24.5}}}, {"quantity": "the level +2/0 with the passivant, in eV over the valence edge of Si", "methods_and_checks": ["Plane-wave PAW DFT, with waves that fade out about a cutoff of 510 eV and end at 561, the one k-point (¼, ¼, ¼) and 0.01 eV of Gaussian smearing. The meta-GGA r²SCAN and the screened hybrid HSE06 each relaxed all the atoms, at a fixed lattice. The learned potential PET-MAD proposed the forms. Each defect is in its lowest held charge, and a group such as OH is whole unless a note says otherwise. A layer's band edges are calculated apart, in the same functional on a k-mesh, and lined up by the potential at its inner atoms. They are the bulk material's, and lack a thin layer's confinement, though a monolayer's are those of the lone sheet. A crystal's have r²SCAN's shift from spin–orbit coupling, which nothing else has, and a glass's lie in the tails of its bands. Against 10 measured activation energies of H₂'s reaction with dangling bonds and of the H's loss, with zero-point terms, HSE06 was 0.35 eV off on average (16% of their size). That missed our marks, but beat predicting no change between like cases. The others' mean misses were: HISS 0.36 eV (17%), r²SCAN 0.39 eV (18%). At the Si and Ge of a channel, its barriers counted from H₂ in the gas were on average 0.33 eV too low (21%), and its energies to free an H atom 0.48 eV too high (18%). Some of the measured barriers count from H₂ dissolved in the oxide, which could move that first error by 0.1 eV (6%) either way. Those are all in Si, SiGe, SiC or SiO₂, and no other material's, passivant's or step's energy was checked. r²SCAN's anharmonic X–H stretches were on average 2.6% from 12 measured ones, some of them on free surfaces. That failed our check, as it did no better between like cases than predicting no change. Against 10 measured levels of dangling bonds at Si and SiC under SiO₂, HSE06 was 0.58 eV off on average (28% of the gap). That failed our check, as it did no better between like cases than predicting no change. On Si its +1/0 levels were on average 0.31 eV too low (28%), and its 0/−1 levels 0.13 eV too high (12%). On SiC those of a C adatom over a second-layer C, which may not be the measured centre, were 2.01 eV too high (62%). Against 46 measured levels of main-group defects in bulk crystals, placed in the middle of such stacks' channels, HSE06 gave a value for 43, and was 0.13 eV off on average (7% of the gap). That missed our marks, but beat predicting no change between like cases. Against 24 measured levels of transition metals placed likewise, HSE06 was 0.18 eV off on average (13% of the gap). That passed our check. Against 9 measured levels in insulators, which are less surely assigned, HSE06 gave a value for 7, and was 0.54 eV off on average (8% of the insulator's calculated gap), mostly too low. That missed our marks, but beat predicting no change between like cases. Against 36 measured valence offsets at insulators, HSE06 was 0.73 eV off on average (36% of their size), mostly too low. That missed our marks, but beat predicting no change between like cases. HSE06's isotropic hyperfine couplings were a median of 22% from 9 measured ones. That missed our marks, but beat predicting no change between like cases. For Si₃N₄ on Si(001), the HSE06 barrier for holes from Si into amorphous Si₃N₄, as a mean over its interfaces, is 0.43 eV (23%) under the median of 5 laboratories' measurements. For Si₃N₄ on Si(001), the HSE06 barrier for electrons from the valence edge of Si into amorphous Si₃N₄, as a mean over its interfaces, is 0.20 eV (6%) under one laboratory's measurement. At the nitride's K centre (a dangling bond on Si with three N behind it), HSE06 had the neutral's spin on that Si, as measured, at 6 of 6 sites, and the measured negative U at 2 of 6 sites (with no value at 1). The mean of its two levels was 1.22 eV too low (27% of the gap). This is no independent check. "], "members": [{"member": "Cl", "note": "In HSE06's charge 0 the passivated vacancy has moved or spread, by the test that the bare one has. Such a charge's energies and levels include that rearrangement. With the passivant: In HSE06 these atoms have left their sites in the clean stack, by up to 1.8 Å: in charge 0, N225; in charge −2, Si109. The energies and levels of such a charge include that rearrangement.", "HSE06": 0.11, "HISS": 0.31, "TASK": -0.18, "r²SCAN": -0.14}, {"member": "H", "note": "With the passivant: In HSE06 these atoms have left their sites in the clean stack, by up to 1.5 Å: in charge +1, 0 and −1, H254. The energies and levels of such a charge include that rearrangement.", "HSE06": -0.12, "HISS": 0.08, "TASK": -0.47, "r²SCAN": -0.31}, {"member": "OH", "note": "In HSE06's charge +2 the group has come apart, as H255 has left it. In HSE06's charge +1 the group has come apart, as H255 has left it. In HSE06's charge 0 the group has come apart, as H255 has left it. In HSE06's charge −1 the group has come apart, as H255 has left it. In HSE06's charge −2 the group has come apart, as H255 has left it.", "HSE06": -0.16, "HISS": 0.01, "TASK": -0.64, "r²SCAN": -0.44}], "agreement": {"margin": 0.05, "HISS against HSE06": {"on_each_member's_sign": {"agree": 1, "disagree": 1, "too_close_to_tell": 1}, "on_each_pair's_order": {"agree": 2, "disagree": 0, "too_close_to_tell": 1}, "mean_difference": 0.19, "mean_absolute_difference_as_percent_of_the_mean_size": 146.2, "mean_absolute_difference_in_changes_between_members_as_percent_of_their_mean_size": 11.1}, "TASK against HSE06": {"on_each_member's_sign": {"agree": 2, "disagree": 1}, "on_each_pair's_order": {"agree": 2, "disagree": 0, "too_close_to_tell": 1}, "mean_difference": -0.373, "mean_absolute_difference_as_percent_of_the_mean_size": 287.2, "mean_absolute_difference_in_changes_between_members_as_percent_of_their_mean_size": 70.4}, "r²SCAN against HSE06": {"on_each_member's_sign": {"agree": 2, "disagree": 1}, "on_each_pair's_order": {"agree": 2, "disagree": 0, "too_close_to_tell": 1}, "mean_difference": -0.24, "mean_absolute_difference_as_percent_of_the_mean_size": 184.6, "mean_absolute_difference_in_changes_between_members_as_percent_of_their_mean_size": 33.3}}}, {"quantity": "the level 0/−2 with the passivant, in eV over the valence edge of Si", "methods_and_checks": ["Plane-wave PAW DFT, with waves that fade out about a cutoff of 510 eV and end at 561, the one k-point (¼, ¼, ¼) and 0.01 eV of Gaussian smearing. The meta-GGA r²SCAN and the screened hybrid HSE06 each relaxed all the atoms, at a fixed lattice. The learned potential PET-MAD proposed the forms. Each defect is in its lowest held charge, and a group such as OH is whole unless a note says otherwise. A layer's band edges are calculated apart, in the same functional on a k-mesh, and lined up by the potential at its inner atoms. They are the bulk material's, and lack a thin layer's confinement, though a monolayer's are those of the lone sheet. A crystal's have r²SCAN's shift from spin–orbit coupling, which nothing else has, and a glass's lie in the tails of its bands. Against 10 measured activation energies of H₂'s reaction with dangling bonds and of the H's loss, with zero-point terms, HSE06 was 0.35 eV off on average (16% of their size). That missed our marks, but beat predicting no change between like cases. The others' mean misses were: HISS 0.36 eV (17%), r²SCAN 0.39 eV (18%). At the Si and Ge of a channel, its barriers counted from H₂ in the gas were on average 0.33 eV too low (21%), and its energies to free an H atom 0.48 eV too high (18%). Some of the measured barriers count from H₂ dissolved in the oxide, which could move that first error by 0.1 eV (6%) either way. Those are all in Si, SiGe, SiC or SiO₂, and no other material's, passivant's or step's energy was checked. r²SCAN's anharmonic X–H stretches were on average 2.6% from 12 measured ones, some of them on free surfaces. That failed our check, as it did no better between like cases than predicting no change. Against 10 measured levels of dangling bonds at Si and SiC under SiO₂, HSE06 was 0.58 eV off on average (28% of the gap). That failed our check, as it did no better between like cases than predicting no change. On Si its +1/0 levels were on average 0.31 eV too low (28%), and its 0/−1 levels 0.13 eV too high (12%). On SiC those of a C adatom over a second-layer C, which may not be the measured centre, were 2.01 eV too high (62%). Against 46 measured levels of main-group defects in bulk crystals, placed in the middle of such stacks' channels, HSE06 gave a value for 43, and was 0.13 eV off on average (7% of the gap). That missed our marks, but beat predicting no change between like cases. Against 24 measured levels of transition metals placed likewise, HSE06 was 0.18 eV off on average (13% of the gap). That passed our check. Against 9 measured levels in insulators, which are less surely assigned, HSE06 gave a value for 7, and was 0.54 eV off on average (8% of the insulator's calculated gap), mostly too low. That missed our marks, but beat predicting no change between like cases. Against 36 measured valence offsets at insulators, HSE06 was 0.73 eV off on average (36% of their size), mostly too low. That missed our marks, but beat predicting no change between like cases. HSE06's isotropic hyperfine couplings were a median of 22% from 9 measured ones. That missed our marks, but beat predicting no change between like cases. For Si₃N₄ on Si(001), the HSE06 barrier for holes from Si into amorphous Si₃N₄, as a mean over its interfaces, is 0.43 eV (23%) under the median of 5 laboratories' measurements. For Si₃N₄ on Si(001), the HSE06 barrier for electrons from the valence edge of Si into amorphous Si₃N₄, as a mean over its interfaces, is 0.20 eV (6%) under one laboratory's measurement. At the nitride's K centre (a dangling bond on Si with three N behind it), HSE06 had the neutral's spin on that Si, as measured, at 6 of 6 sites, and the measured negative U at 2 of 6 sites (with no value at 1). The mean of its two levels was 1.22 eV too low (27% of the gap). This is no independent check. "], "members": [{"member": "Cl", "note": "In HSE06's charge 0 the passivated vacancy has moved or spread, by the test that the bare one has. Such a charge's energies and levels include that rearrangement. With the passivant: In HSE06 these atoms have left their sites in the clean stack, by up to 1.8 Å: in charge 0, N225; in charge −2, Si109. The energies and levels of such a charge include that rearrangement.", "HSE06": 1.8, "HISS": 2.18, "TASK": 1.68, "r²SCAN": 1.45}, {"member": "OH", "note": "In HSE06's charge +2 the group has come apart, as H255 has left it. In HSE06's charge +1 the group has come apart, as H255 has left it. In HSE06's charge 0 the group has come apart, as H255 has left it. In HSE06's charge −1 the group has come apart, as H255 has left it. In HSE06's charge −2 the group has come apart, as H255 has left it.", "HSE06": 2.03, "HISS": 2.36, "TASK": 1.93, "r²SCAN": 1.7}], "agreement": {"margin": 0.05, "HISS against HSE06": {"on_each_member's_sign": {"agree": 2, "disagree": 0}, "on_each_pair's_order": {"agree": 1, "disagree": 0}, "mean_difference": 0.355, "mean_absolute_difference_as_percent_of_the_mean_size": 18.5, "mean_absolute_difference_in_changes_between_members_as_percent_of_their_mean_size": 21.7}, "TASK against HSE06": {"on_each_member's_sign": {"agree": 2, "disagree": 0}, "on_each_pair's_order": {"agree": 1, "disagree": 0}, "mean_difference": -0.11, "mean_absolute_difference_as_percent_of_the_mean_size": 5.7, "mean_absolute_difference_in_changes_between_members_as_percent_of_their_mean_size": 8.7}, "r²SCAN against HSE06": {"on_each_member's_sign": {"agree": 2, "disagree": 0}, "on_each_pair's_order": {"agree": 1, "disagree": 0}, "mean_difference": -0.34, "mean_absolute_difference_as_percent_of_the_mean_size": 17.8, "mean_absolute_difference_in_changes_between_members_as_percent_of_their_mean_size": 8.7}}}, {"quantity": "the level −1/−2 with the passivant, in eV over the valence edge of Si", "methods_and_checks": ["Plane-wave PAW DFT, with waves that fade out about a cutoff of 510 eV and end at 561, the one k-point (¼, ¼, ¼) and 0.01 eV of Gaussian smearing. The meta-GGA r²SCAN and the screened hybrid HSE06 each relaxed all the atoms, at a fixed lattice. The learned potential PET-MAD proposed the forms. Each defect is in its lowest held charge, and a group such as OH is whole unless a note says otherwise. A layer's band edges are calculated apart, in the same functional on a k-mesh, and lined up by the potential at its inner atoms. They are the bulk material's, and lack a thin layer's confinement, though a monolayer's are those of the lone sheet. A crystal's have r²SCAN's shift from spin–orbit coupling, which nothing else has, and a glass's lie in the tails of its bands. Against 10 measured activation energies of H₂'s reaction with dangling bonds and of the H's loss, with zero-point terms, HSE06 was 0.35 eV off on average (16% of their size). That missed our marks, but beat predicting no change between like cases. The others' mean misses were: HISS 0.36 eV (17%), r²SCAN 0.39 eV (18%). At the Si and Ge of a channel, its barriers counted from H₂ in the gas were on average 0.33 eV too low (21%), and its energies to free an H atom 0.48 eV too high (18%). Some of the measured barriers count from H₂ dissolved in the oxide, which could move that first error by 0.1 eV (6%) either way. Those are all in Si, SiGe, SiC or SiO₂, and no other material's, passivant's or step's energy was checked. r²SCAN's anharmonic X–H stretches were on average 2.6% from 12 measured ones, some of them on free surfaces. That failed our check, as it did no better between like cases than predicting no change. Against 10 measured levels of dangling bonds at Si and SiC under SiO₂, HSE06 was 0.58 eV off on average (28% of the gap). That failed our check, as it did no better between like cases than predicting no change. On Si its +1/0 levels were on average 0.31 eV too low (28%), and its 0/−1 levels 0.13 eV too high (12%). On SiC those of a C adatom over a second-layer C, which may not be the measured centre, were 2.01 eV too high (62%). Against 46 measured levels of main-group defects in bulk crystals, placed in the middle of such stacks' channels, HSE06 gave a value for 43, and was 0.13 eV off on average (7% of the gap). That missed our marks, but beat predicting no change between like cases. Against 24 measured levels of transition metals placed likewise, HSE06 was 0.18 eV off on average (13% of the gap). That passed our check. Against 9 measured levels in insulators, which are less surely assigned, HSE06 gave a value for 7, and was 0.54 eV off on average (8% of the insulator's calculated gap), mostly too low. That missed our marks, but beat predicting no change between like cases. Against 36 measured valence offsets at insulators, HSE06 was 0.73 eV off on average (36% of their size), mostly too low. That missed our marks, but beat predicting no change between like cases. HSE06's isotropic hyperfine couplings were a median of 22% from 9 measured ones. That missed our marks, but beat predicting no change between like cases. For Si₃N₄ on Si(001), the HSE06 barrier for holes from Si into amorphous Si₃N₄, as a mean over its interfaces, is 0.43 eV (23%) under the median of 5 laboratories' measurements. For Si₃N₄ on Si(001), the HSE06 barrier for electrons from the valence edge of Si into amorphous Si₃N₄, as a mean over its interfaces, is 0.20 eV (6%) under one laboratory's measurement. At the nitride's K centre (a dangling bond on Si with three N behind it), HSE06 had the neutral's spin on that Si, as measured, at 6 of 6 sites, and the measured negative U at 2 of 6 sites (with no value at 1). The mean of its two levels was 1.22 eV too low (27% of the gap). This is no independent check. "], "members": [{"member": "Cl", "note": "In HSE06 these two charges are never the lowest together. In HSE06's charge 0 the passivated vacancy has moved or spread, by the test that the bare one has. Such a charge's energies and levels include that rearrangement. With the passivant: In HSE06 these atoms have left their sites in the clean stack, by up to 1.8 Å: in charge 0, N225; in charge −2, Si109. The energies and levels of such a charge include that rearrangement.", "HSE06": 1.5, "HISS": 1.9, "TASK": 1.39, "r²SCAN": 1.19}, {"member": "OH", "note": "In HSE06 these two charges are never the lowest together. In HSE06's charge +2 the group has come apart, as H255 has left it. In HSE06's charge +1 the group has come apart, as H255 has left it. In HSE06's charge 0 the group has come apart, as H255 has left it. In HSE06's charge −1 the group has come apart, as H255 has left it. In HSE06's charge −2 the group has come apart, as H255 has left it.", "HSE06": 1.49, "HISS": 1.86, "TASK": 1.26, "r²SCAN": 1.2}], "agreement": {"margin": 0.05, "HISS against HSE06": {"on_each_member's_sign": {"agree": 2, "disagree": 0}, "on_each_pair's_order": {"agree": 0, "disagree": 0, "too_close_to_tell": 1}, "mean_difference": 0.385, "mean_absolute_difference_as_percent_of_the_mean_size": 25.8, "mean_absolute_difference_in_changes_between_members_as_percent_of_their_mean_size": null}, "TASK against HSE06": {"on_each_member's_sign": {"agree": 2, "disagree": 0}, "on_each_pair's_order": {"agree": 0, "disagree": 0, "too_close_to_tell": 1}, "mean_difference": -0.17, "mean_absolute_difference_as_percent_of_the_mean_size": 11.4, "mean_absolute_difference_in_changes_between_members_as_percent_of_their_mean_size": null}, "r²SCAN against HSE06": {"on_each_member's_sign": {"agree": 2, "disagree": 0}, "on_each_pair's_order": {"agree": 0, "disagree": 0, "too_close_to_tell": 1}, "mean_difference": -0.3, "mean_absolute_difference_as_percent_of_the_mean_size": 20.1, "mean_absolute_difference_in_changes_between_members_as_percent_of_their_mean_size": null}}}]}